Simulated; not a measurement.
{"formula": "Sr4AlNbO8", "space_group": "P2_1/c", "property": "point defect", "of": {"defect": "N on O's site", "site": ["O", "4e", 0.049, 0.7099, 0.8747]}, "method": {"name": "HSE06 supercell at one k-point, with the atoms held where r²SCAN left them after a search in PBEsol, and corrected for its size, with a higher spin's energy counted from its closed shell's by a second code", "program": "VASP 6.6.1, with our DFT code for the band gap and the permittivities, our DFT code for the energy of a higher spin against its closed shell, and pydefect 0.10.1 for the correction", "known_error": "Only two deep acceptors' levels were checked, which were 0.06 and 0.13 eV deeper than measured. None of those checks against measurement had a state whose energy was counted from its closed shell's by a second code, as one is here."}, "notes": ["The remaining notes are on the crystal's structure and ground state.", "In a wide-gap oxide of Ti, V, Nb, Ta, Mo or W, the gap in r²SCAN is typically 0 to 15% below the measured edge of absorption, by our tests."], "caution": "Some of these results are doubtful; see the notes after them.", "values": {"host_band_gap_eV": 4.61, "stable_charges": [3, 2, 1, -1], "further_charges_may_be_stable": true, "transition_levels": [{"charges": "+3/+2", "above_valence_band_eV": null, "below_conduction_band_eV": null}, {"charges": "+2/+1", "above_valence_band_eV": 1.66, "below_conduction_band_eV": 2.95}, {"charges": "+1/-1", "above_valence_band_eV": 1.8, "below_conduction_band_eV": 2.81}]}, "structure": {"cell": {"a": 7.175, "b": 5.821, "c": 19.715, "beta": 97.55}, "sites": [["Sr", "4e", 0.0019, 0.2499, 0.3651], ["Sr", "4e", 0.2115, 0.2205, 0.5463], ["Sr", "4e", 0.3611, 0.7162, 0.7906], ["Sr", "4e", 0.4738, 0.7516, 0.0966], ["Al", "4e", 0.2321, 0.7163, 0.4428], ["Nb", "4e", 0.1609, 0.2406, 0.7111], ["O", "4e", 0.0026, 0.5108, 0.7442], ["O", "4e", 0.049, 0.7099, 0.8747], ["O", "4e", 0.1604, 0.699, 0.0219], ["O", "4e", 0.2526, 0.0844, 0.9431], ["O", "4e", 0.2885, 0.0333, 0.1617], ["O", "4e", 0.2964, 0.5097, 0.1786], ["O", "4e", 0.3212, 0.2239, 0.2948], ["O", "4e", 0.439, 0.6589, 0.9216]], "relaxed_in": "r²SCAN", "starting_structure": "a calculated one from the Materials Project"}, "ground_state": {"method": "r²SCAN", "program": "our DFT code", "energy_above_hull_meV_per_atom": 5, "magnetic_order": "none"}, "notes_on_the_results": {"notes": ["Charges from +3 to −1 were calculated, in a supercell of 112 atoms whose images lie 9.2 Å apart. There, at one mean-value k-point, away from Γ, VASP relaxed 19 defect structures with PBEsol, and then, with r²SCAN, the best at each charge that the defect held. A relaxation stops, often at its first step in the second functional, once it is predicted to gain under 4 meV more in the first or 8 meV in the second, and that gain is counted. One that runs out of steps may have up to 50 meV left. The size correction (after Kumagai and Oba) uses a static permittivity of 16 to 43 by axis. Of three sites it is on the one that is lowest at a charge of −1, by 0.98 and 1.33 eV in PBEsol. Its other charges were started only there, and on another site its levels may differ. Of the eight sites that O has, only three were calculated.", "VASP then ran HSE06 on five of the defect's structures and on the perfect cell, with the atoms held. Those are the states that were stable in r²SCAN or might become so, and the hybrid hasn't tested any other charge. The valence-band top is the perfect cell's highest level, moved by r²SCAN's step from its k-point to the true top, and the gap of 4.6 eV is HSE06's by our DFT code.", "As the Fermi level rises through the gap, the defect's charge goes from +3 to +2, then +1, then −1. (+2/+1) lies 1.66 eV above the valence-band top and 2.95 eV below the conduction-band bottom. (+1/−1) lies 1.80 eV above the valence-band top and 2.81 eV below the conduction-band bottom. It takes more than one electron at once, but there the charge 0 lies 0.09 eV higher, so near that a negative U isn't shown.", "At a charge of −1, it has 1 Al at 1.86 Å, 1 Nb at 1.96 Å and 1 Sr at 2.64 Å, where O had 1 Al at 1.80 Å, 1 Nb at 2.12 Å and 1 Sr at 2.59 Å. At a charge of +1, it has 1 O at 1.56 Å, 1 Al at 1.92 Å, 1 Nb at 2.05 Å and 1 Sr at 2.62 Å, where O had 1 Al at 1.80 Å, 1 Nb at 2.12 Å and 1 Sr at 2.59 Å, and lies 0.5 Å off the site, and one O atom has moved 1.0 Å towards the defect's site. At a charge of +2, with one unpaired electron and 62% of the atoms' spin on one N, it has 1 O at 1.39 Å, 1 Al at 1.94 Å and 1 Nb at 2.25 Å, where O had 1 Al at 1.80 Å, 1 Nb at 2.12 Å and 1 Sr at 2.59 Å (of which 1 Sr is now 2.95 Å away), and one O atom has moved 1.5 Å towards the defect's site. At a charge of +3, with two unpaired electrons and 80% of the atoms' spin on one N and one O, it has 1 O at 1.28 Å and 1 Sr at 2.69 Å, where O had 1 Al at 1.80 Å, 1 Nb at 2.12 Å and 1 Sr at 2.59 Å (of which 1 Al is now 2.03 Å away and 1 Nb is now 2.52 Å away), and lies 0.3 Å off the site, and one O atom has moved 1.8 Å towards the defect's site.", "Where a closed shell's last filled and first empty orbitals lay close in energy and were at least partly localised, our DFT code relaxed it in r²SCAN both without spin and as a triplet. For the charge of +3, where they lay 0.20 eV apart, the triplet was then relaxed in VASP too, and there it lies 0.22 eV lower than the closed shell, and so takes its place. Our DFT code then ran HSE06 on both spins, each held at its own structure in r²SCAN. The higher spin's energy is VASP's for the closed shell plus our DFT code's difference, and its atoms' spins are our DFT code's, by Hirshfeld's partition. In HSE06 the triplet at +3 is 0.29 eV lower than the closed shell, and takes its place. No state with opposed spins and no net moment was sought.", "At a charge of +3, HSE06 leaves a force of 1.7 eV/Å, net of any in the perfect cell, on an atom, so that state might gain up to some tenths of an eV by relaxing.", "Each charge's spin was chosen at a k-point that splits degenerate levels, and in PBEsol unless another came close there or a triplet was run as above, so a higher one may be the true one. Only the nearest neighbours are listed, so longer bonds may be left out.", "In the study in r²SCAN, the last hole at a charge of +3 is bound hardly more deeply, if at all, than one that traps itself in the perfect crystal, which gains 0.84 eV with its self-interaction avoided. So it may belong or pass to the host, and that charge may not be stable. In such a compound of Nb, HSE06's gap may be too wide as well as too narrow, and the levels' depths err with it.", "At one or more charges, the potentials at the distant atoms, on which the correction for the supercell's size is aligned, disagree among themselves. So that correction is unusually uncertain there, and the values that it's likeliest to spoil aren't given.", "With two or more holes, this defect may have a lower structure than the search found, since the atoms around it can then bond or move in more ways than were tried. So the values that this is likeliest to change aren't given, and the others are for the structures that were found."]}, "run_times": {"this_property": ["Our DFT code, r²SCAN single point (56 atoms, 12 k-points): 9 s on 16 vCPUs (AMD EPYC).", "Our DFT code, HSE06 single point with band energies (56 atoms, 8 k-points, bands at 1 k-point): 3.5 min on 32 vCPUs (Intel Xeon).", "Our DFT code, r²SCAN single point with band energies (56 atoms, 24 k-points, bands at 4 k-points): 17 s on 16 vCPUs (AMD EPYC).", "Our DFT code, r²SCAN DFPT Γ-point phonons, permittivity and Born charges with their ground state (56 atoms, 12 k-points, further k-points of its own for the field's response): 4.1 min on 16 vCPUs (AMD EPYC).", "pydefect, finite-size charge corrections, 27 runs: 2 to 5 s each on 4 vCPUs, summing to 77 s.", "Our DFT code, r²SCAN relaxation of a supercell's atoms, to compare its spins, 2 runs (112 atoms, 1 k-point): 3.2 min (5 steps) and 9.6 min (spin-polarised, 7 steps) on 4 vCPUs (Intel Xeon).", "Our DFT code, HSE06 single point of a supercell, to compare its spins, 2 runs (112 atoms, 1 k-point): 9.7 min (spin-polarised) and 14 min on 4 vCPUs (Intel Xeon).", "Its runs, timed or not, include those on the perfect crystal, and the semilocal search for the defect's structures."]}}